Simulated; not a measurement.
{"formula": "HfIrPdZn", "space_group": "I-4m2", "property": "Bader charges", "method": {"name": "r²SCAN, with Bader's analysis of the density", "program": "our DFT code", "known_error": "In our tests on over 100 crystals, our DFT code's and VASP's mean charges of an element differed by 0.01 e in the median, and by about 0.3 e at most, in perchlorates, where our DFT code's match a calculation with all the electrons."}, "notes": ["A Bader charge is not an oxidation state: in a salt it's usually smaller, and in an alloy it also counts how the atoms share the space.", "Our own script averages the atoms' charges, and gives any maximum of the density on a bond between two like atoms of a non-metal or metalloid to those atoms.", "Electrons between the atoms, as in an electride, count as an atom's unless the density has a maximum there.", "The values leave out spin–orbit coupling."], "structure": {"cell": {"a": 4.165, "c": 7.196}, "sites": [["Hf", "2a", 0, 0, 0], ["Ir", "2c", 0, 0.5, 0.25], ["Pd", "2d", 0, 0.5, 0.75], ["Zn", "2b", 0, 0, 0.5]], "relaxed_in": "r²SCAN", "starting_structure": "a calculated one from the Alexandria database"}, "values": {"mean_charges_e": {"Hf": 1.8, "Ir": -1.38, "Pd": -0.71, "Zn": 0.29}, "mean_basin_volumes_Å3": {"Hf": 12.1, "Ir": 21.1, "Pd": 17.3, "Zn": 11.9}}, "ground_state": {"method": "r²SCAN", "program": "our DFT code", "energy_above_hull_meV_per_atom": 54, "magnetic_order": "none"}, "run_times": {"this_property": ["Our DFT code, r²SCAN single point with Bader charges (4 atoms, 3,456 k-points): 39 s on 4 vCPUs (AMD EPYC)."]}}